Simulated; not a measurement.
{"formula": "AlV4S8", "space_group": "F-43m", "property": "relaxed structure and ground state", "method": {"name": "BLYP", "program": "dft", "in_general": "The crystal is relaxed with density functional theory in a plane-wave PAW code, using BLYP, a GGA functional, with spin. DFT starts from a learned potential's guess (PET-MAD or PET-OMat) where that lies near the starting structure, and from the starting structure too where the guess goes far. A few collinear magnetic orders are tried wherever a moment survives, and the relaxation keeps the starting symmetry unless such an order lowers it. All this is at 0 K, for perfectly ordered crystals, without zero-point energy, spin–orbit coupling, a Hubbard U or long-range dispersion forces.", "caveats": ["The ground state's runs didn't search the filling of the open d or f shell, so a state of lower energy, perhaps with a gap, may have been missed."]}, "notes": ["The V ions lie on a symmetry axis with their d level partly filled, and no run started from a Jahn–Teller distortion that alternates from ion to ion. So BLYP could have missed a gap that needs such a distortion, or an order of the orbitals or charges."], "values": {"volume_Å3_per_atom": 18.86, "density_g_per_cm3": 3.3, "formation_energy_eV_per_atom": -1.029, "band_gap_eV": 0.0, "magnetic_order": "ferromagnetic", "net_spin_moment_μB_per_formula_unit": 5.0, "largest_atomic_spin_moment_μB": 1.09}, "structure": {"cell": {"a": 9.934}, "sites": [["Al", "4a", 0, 0, 0], ["V", "16e", 0.3931, 0.3931, 0.3931], ["S", "16e", 0.134, 0.134, 0.134], ["S", "16e", 0.6257, 0.6257, 0.6257]], "relaxed_in": "BLYP", "starting_structure": "a calculated one from the Materials Project", "before_relaxation": {"space_group": "F-43m", "cell": {"a": 9.713}, "sites": [["Al", "4a", 0, 0, 0], ["V", "16e", 0.3944, 0.3944, 0.3944], ["S", "16e", 0.1354, 0.1354, 0.1354], ["S", "16e", 0.6293, 0.6293, 0.6293]]}}, "notes_on_the_results": {"notes": ["Relaxed AlV₄S₈: space group F-43m, 13 atoms in the primitive cell, 18.86 Å³ per atom, 3.30 g/cm³", "Neighbours: Al has 4 S at 2.31 Å [AlS₄ tetrahedron]. V has 6 S (3 at 2.33 and 3 at 2.60 Å) and 3 V at 3.00 Å [VS₆ octahedron, uneven bonds, angles 78 to 99°]. S1 has 1 Al at 2.31 Å and 3 V at 2.60 Å. S2 has 3 V at 2.33 Å.", "Formation energy: −1.029 eV per atom, from fcc Al (space group Fm-3m), bcc V (space group Im-3m) and orthorhombic S₈ (space group Fddd).", "Magnetism: ferromagnetic, with a net moment of 5.00 μB per formula unit (μ₀M = 0.238 T). The moments within atomic spheres, whose radii are about 0.4 of each atom's shortest bond and so grow with it, are V 1.09, S2 −0.04 μB.", "This is the lowest state found from seven collinear starts. On the structure relaxed from parallel spins, rougher runs with fewer k-points give the states these energies in meV per V, by the share of V–V pairs that are opposed: parallel, 0; none at 3.00 Å, half at 4.02 Å and half at 6.10 Å, +11.3; none at 3.00 Å, 2/3 at 4.02 Å and 2/3 at 6.10 Å, +18.0; 2/3 at 3.00 Å, none at 4.02 Å and 2/3 at 6.10 Å, +42. With the full k-points, and relaxed only where that promised a gain, the best other state lies 11.0 meV per V higher. The list leaves out further states, from +44 up.", "Band gap (BLYP): none, so it is a metal. The density of states at the Fermi level, averaged over about 0.1 eV, is 0.46 per eV per atom. Its spin polarisation is 100%, in favour of the minority spin. It is a half-metal: the majority spin has a gap of 0.82 eV, with the Fermi level 0.35 eV above the gap's lower edge."]}, "run_times": {"this_calculation": ["BLYP single point, 9 runs: from 6 s (13 atoms, 5×5×5 k-mesh, light settings) to 31 s (26 atoms, 64 k-points, spin-polarised, light settings) on 4 vCPUs, summing to 3.0 min.", "BLYP single point, 3 runs (spin-polarised): from 12 s (26 atoms, 64 k-points, light settings) to 31 s (26 atoms, 256 k-points) on 16 vCPUs, summing to 58 s.", "BLYP relaxation, 2 runs (13 atoms, 6×6×6 k-mesh, spin-polarised, 6 steps): 7 to 26 s each on 16 vCPUs (AMD EPYC).", "BLYP relaxation (13 atoms, 6×6×6 k-mesh, 5 steps): 18 s on 4 vCPUs (AMD EPYC).", "BLYP single point (13 atoms, 5×5×5 k-mesh, spin-polarised, light settings): 55 s on 4 vCPUs (Intel Xeon).", "BLYP single point (13 atoms, 5×5×5 k-mesh, spin-polarised, light settings): 22 s on 16 vCPUs (AMD EPYC).", "BLYP single point with band energies, 2 runs (13 atoms, 8×8×8 k-mesh, spin-polarised): 17 s (bands at 45 k-points) and 21 s (bands at 27 k-points) on 16 vCPUs (Intel Xeon).", "Together these used 57 vCPU-minutes."]}}